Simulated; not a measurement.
{"material": "Pb(001) on Nb₂O₅(111) (B-type pentoxide structure)", "family": "metal films on oxides and halides", "design": {"metal": "Pb(001)", "substrate": "Nb2O5(111)"}, "interface": "Pb(001) on Nb₂O₅(111) (B-type pentoxide structure)", "metal_structure": "fcc", "model": "A clean film on a clean face, at 0 K. It is strained to a common cell with at least six of its atoms to a layer, and never to a smaller one or a multiple of that, even where the two lattices match, so it usually meets the face at many different sites. The work of adhesion is the work to part them, or twice the metal's surface energy if that is less. The contact angle follows from it by the Young–Dupré equation.", "method": "r²SCAN+rVV10 with PAW at 450 eV, in the DFT code. The learned potential PET-MAD searched for the face's reconstruction and the film's placing, and DFT relaxed the lowest that it found, with the ceramic's lower half held and the film's outer layers rigid. There is no dipole correction. Each material's crystal and surface energy, and an insulator's band edges, were calculated once beforehand, and aren't among this design's timed runs.", "check_against_measurements": {"summary": "The work of adhesion was compared with published wetting, mostly read at second hand (Harding 1970, Ogino 1973, Li 1992, Gladkikh 2015, and others). Nearly all is of liquid drops, whose works were divided by 0.78, the median ratio of the liquids' measured tensions to the calculated surface energies. On 46 pairs, changes were 0.73 J/m² off, against 0.84 for predicting none, but changes of substrate alone were no better than predicting none, and Fe, Co and Ni on silica came out about 1 J/m² too low. So the least change is supported only for a change of metal. A single contact angle, fitted to all pairs, does better, at 0.60. Pairs that reacted in the laboratory were left out, though some are allowed here, such as Ti on MgO. The angle was not scored, and the height and the barrier are unchecked. Three pairs that were found later, on Y₂O₃ and BaTiO₃, were missed by 0.4 to 0.6 J/m², and leave those figures nearly as they are. Only 16 of the listed crystals were compared, so the rest are unchecked, as are films of Sb, Bi and compounds.", "properties": {"work of adhesion": {"bar": "missed, with an error in a change of 0.73 J/m² where at most 0.45 was allowed, and 73% of signs right where 80% were needed", "least_change_taken_as_resolved": "0.8 J/m²"}}, "failed": {"a work of adhesion's change between two substrates": "an error in a change of 0.68 J/m², against a bar of 0.45 and 0.60 for predicting no change"}}, "known_limit": "The work to part is the strained film's, while the metal's surface energy is the unstrained one. The contact angle, the cap on the work of adhesion and any interface energy therefore mix the two, and may be biased where the strain changes the film's area by over 5%, as it does in this cell. The size of that bias wasn't calculated.", "warnings": ["To fit the cell, the film is strained by over 7% in one direction, far more than a thick film would hold. The work to part is that strained film's, while the metal's surface energy, which sets the contact angle and caps the work of adhesion, is the unstrained one.", "A barrier below about 1 eV may be no barrier at all, since r²SCAN's Fermi level stops near its own conduction edge, which lies up to 0.8 eV below HSE06's.", "There is no Hubbard U, and no spin unless the metal is a magnet, so electrons that pass to the oxide's cations are poorly described."], "work_of_adhesion_J_per_m2": 0.42, "work_to_part_J_per_m2": 0.42, "work_to_part_before_sides_relax_J_per_m2": 0.58, "work_to_part_by_PET_MAD_J_per_m2": 0.24, "given_back_as_sides_relax_J_per_m2": {"film": 0.03, "ceramic": 0.12}, "contact_angle_degrees": 95, "metal_surface_energy_J_per_m2": 0.47, "ceramic_surface_energy_mean_of_both_faces_J_per_m2": 0.99, "first_layer_above_highest_ceramic_atom_angstrom": 2.33, "first_layer_to_nearest_ceramic_atom": {"Pb–O": {"least_angstrom": 2.47, "mean_angstrom": 3.14, "film_atoms": 9, "film_atoms_near_the_least": 1, "near_means_within_angstrom": 0.35}, "Pb–Nb": {"least_angstrom": 3.15, "mean_angstrom": 3.91, "film_atoms": 9, "film_atoms_near_the_least": 1, "near_means_within_angstrom": 0.35}}, "in_the_top_angstrom_of_a_cell_of_the_bare_face": "5 O and 2 Nb", "area_angstrom2": 100.8, "film_principal_strains": [0.0007, -0.0882], "angle_as_laid_between_film_shortest_in_plane_bond_and_face_shortest_repeat_degrees": 45.6, "k_mesh": [3, 3, 1], "electron_barrier_with_HSE06_edges_eV": 0.54, "ceramic_HSE06_gap_on_its_mesh_eV": 4.18, "barrier_range_over_the_middle_atoms_eV": 0.3, "barrier_definition": "The bulk's HSE06 conduction edge, lined up on the electrostatic potential at the slab's middle atoms, less the slab's r²SCAN+rVV10 Fermi level. The range is the span of those atoms' line-ups. That span is between single sites of a thin, relaxed slab, and isn't the mean's error. In 173 test designs the innermost atoms alone moved the mean by at most about 0.25 eV.", "bulk_HSE06_and_r2SCAN_edges_seconds_on_16_CPUs": 34, "crystals": ["Nb₂O₅ is indexed in C2/c, with a = 12.775 Å, b = 4.868 Å, c = 5.549 Å, β = 105.1°, as DFT relaxed it. It started from the Crystallography Open Database's entry 1528678, which PET-MAD relaxed first."], "structure_relaxed_by_PET_MAD": {"cell_angstrom": [[6.449, 7.371, 0.0], [-7.221, 7.371, 0.0], [0.0, 0.0, 31.265]], "elements": ["O", "O", "O", "O", "O", "O", "O", "O", "Nb", "Nb", "Nb", "Nb", "O", "O", "O", "O", "Nb", "Nb", "Nb", "Nb", "O", "O", "O", "O", "O", "O", "O", "O", "O", "O", "O", "O", "O", "O", "O", "O", "Nb", "Nb", "Nb", "Nb", "O", "O", "O", "O", "Nb", "Nb", "Nb", "Nb", "O", "O", "O", "O", "O", "O", "O", "O", "O", "O", "O", "O", "O", "O", "O", "O", "Nb", "Nb", "Nb", "Nb", "O", "O", "O", "O", "Nb", "Nb", "Nb", "Nb", "O", "O", "O", "O", "O", "O", "O", "O", "Pb", "Pb", "Pb", "Pb", "Pb", "Pb", "Pb", "Pb", "Pb", "Pb", "Pb", "Pb", "Pb", "Pb", "Pb", "Pb", "Pb", "Pb", "Pb", "Pb", "Pb", "Pb", "Pb", "Pb", "Pb", "Pb", "Pb", "Pb", "Pb", "Pb", "Pb", "Pb", "Pb", "Pb", "Pb", "Pb"], "positions_angstrom": [[-4.644, 8.405, 5.5], [2.191, 8.405, 5.5], [-0.003, 7.089, 5.932], [-6.838, 7.089, 5.932], [0.567, 2.934, 6.226], [0.181, 10.305, 6.226], [-2.774, 10.184, 6.386], [-2.388, 2.813, 6.386], [-4.763, 10.003, 6.434], [2.073, 10.003, 6.434], [2.106, 6.618, 6.453], [-4.729, 6.618, 6.453], [2.406, 4.895, 5.97], [-4.43, 4.895, 5.97], [-1.462, 12.39, 7.196], [-1.076, 5.018, 7.196], [-1.288, 10.582, 7.415], [-0.902, 3.211, 7.415], [5.808, 6.946, 7.417], [-1.027, 6.946, 7.417], [3.912, 7.046, 7.075], [-2.923, 7.046, 7.075], [1.11, 6.429, 7.998], [-5.725, 6.429, 7.998], [-4.891, 9.398, 8.12], [1.944, 9.398, 8.12], [-0.643, 8.69, 8.31], [-0.257, 1.318, 8.31], [0.539, 3.811, 9.027], [0.153, 11.182, 9.027], [-2.437, 10.53, 9.089], [-2.051, 3.158, 9.089], [-1.478, 13.545, 9.51], [-1.092, 6.174, 9.51], [2.858, 5.498, 9.834], [-3.977, 5.498, 9.834], [0.945, 5.501, 9.843], [0.559, 12.872, 9.843], [1.108, 1.869, 9.9], [0.722, 9.241, 9.9], [-5.772, 7.511, 10.266], [1.063, 7.511, 10.266], [-2.896, 8.11, 10.394], [3.94, 8.11, 10.394], [4.304, 6.381, 10.751], [-2.531, 6.38, 10.753], [-2.786, 10.144, 10.791], [-2.405, 2.781, 10.789], [-4.708, 10.123, 10.824], [2.123, 10.131, 10.818], [-0.756, 9.451, 11.197], [-0.375, 2.082, 11.194], [0.599, 5.099, 11.6], [0.212, 12.475, 11.603], [-2.373, 11.811, 11.673], [-1.99, 4.447, 11.669], [5.633, 6.955, 12.404], [-1.19, 6.955, 12.393], [3.045, 6.179, 12.545], [-3.794, 6.187, 12.557], [-2.965, 9.161, 12.691], [3.858, 9.174, 12.662], [-5.787, 8.598, 13.618], [1.069, 8.585, 13.627], [-0.792, 8.714, 13.227], [-0.452, 1.353, 13.23], [-0.91, 12.439, 13.241], [-0.529, 5.076, 13.239], [-0.752, 10.629, 13.517], [-0.382, 3.264, 13.517], [-4.27, 10.783, 14.661], [2.585, 10.777, 14.665], [-3.979, 9.013, 14.195], [2.907, 9.022, 14.206], [2.937, 5.574, 14.208], [-3.9, 5.592, 14.224], [0.938, 5.456, 14.336], [0.555, 12.83, 14.34], [-2.388, 12.714, 14.494], [-2.003, 5.36, 14.482], [-1.803, 8.57, 14.797], [4.957, 8.61, 14.77], [-4.023, 7.25, 15.162], [2.806, 7.218, 15.155], [-1.556, 12.685, 17.669], [0.851, 10.222, 17.742], [-3.968, 15.085, 17.801], [-3.802, 10.335, 17.74], [-1.441, 7.956, 17.287], [-6.303, 12.779, 17.745], [0.608, 15.125, 17.755], [3.086, 12.638, 17.885], [-1.801, 17.526, 17.716], [-1.645, 15.096, 20.303], [0.721, 12.662, 20.286], [3.144, 10.154, 20.318], [-3.888, 12.717, 20.285], [-1.472, 10.257, 20.192], [0.854, 7.811, 20.205], [-6.005, 10.214, 20.271], [-3.554, 7.762, 20.2], [-1.173, 5.271, 20.328], [-1.559, 12.686, 23.288], [0.848, 10.229, 23.288], [-3.966, 15.144, 23.288], [-3.709, 10.229, 23.288], [-1.302, 7.772, 23.288], [-6.116, 12.686, 23.288], [0.591, 15.144, 23.288], [2.998, 12.686, 23.288], [-1.816, 17.601, 23.288], [-1.688, 15.144, 25.765], [0.719, 12.686, 25.765], [3.126, 10.229, 25.765], [-3.838, 12.686, 25.765], [-1.43, 10.229, 25.765], [0.977, 7.772, 25.765], [-5.987, 10.229, 25.765], [-3.58, 7.772, 25.765], [-1.173, 5.315, 25.765]]}, "structure_relaxed_by_DFT": {"cell_angstrom": [[6.449, 7.371, 0.0], [-7.221, 7.371, 0.0], [0.0, 0.0, 31.265]], "elements": ["O", "O", "O", "O", "O", "O", "O", "O", "Nb", "Nb", "Nb", "Nb", "O", "O", "O", "O", "Nb", "Nb", "Nb", "Nb", "O", "O", "O", "O", "O", "O", "O", "O", "O", "O", "O", "O", "O", "O", "O", "O", "Nb", "Nb", "Nb", "Nb", "O", "O", "O", "O", "Nb", "Nb", "Nb", "Nb", "O", "O", "O", "O", "O", "O", "O", "O", "O", "O", "O", "O", "O", "O", "O", "O", "Nb", "Nb", "Nb", "Nb", "O", "O", "O", "O", "Nb", "Nb", "Nb", "Nb", "O", "O", "O", "O", "O", "O", "O", "O", "Pb", "Pb", "Pb", "Pb", "Pb", "Pb", "Pb", "Pb", "Pb", "Pb", "Pb", "Pb", "Pb", "Pb", "Pb", "Pb", "Pb", "Pb", "Pb", "Pb", "Pb", "Pb", "Pb", "Pb", "Pb", "Pb", "Pb", "Pb", "Pb", "Pb", "Pb", "Pb", "Pb", "Pb", "Pb", "Pb"], "positions_angstrom": [[-4.644, 8.405, 5.5], [2.191, 8.405, 5.5], [-0.003, 7.089, 5.932], [-6.838, 7.089, 5.932], [0.567, 2.934, 6.226], [0.181, 10.305, 6.226], [-2.774, 10.184, 6.386], [-2.388, 2.813, 6.386], [-4.763, 10.003, 6.434], [2.073, 10.003, 6.434], [2.106, 6.618, 6.453], [-4.729, 6.618, 6.453], [2.406, 4.895, 5.97], [-4.43, 4.895, 5.97], [-1.462, 12.39, 7.196], [-1.076, 5.018, 7.196], [-1.288, 10.582, 7.415], [-0.902, 3.211, 7.415], [5.808, 6.946, 7.417], [-1.027, 6.946, 7.417], [3.912, 7.046, 7.075], [-2.923, 7.046, 7.075], [1.11, 6.429, 7.998], [-5.725, 6.429, 7.998], [-4.891, 9.398, 8.12], [1.944, 9.398, 8.12], [-0.643, 8.69, 8.31], [-0.257, 1.318, 8.31], [0.539, 3.811, 9.027], [0.153, 11.182, 9.027], [-2.437, 10.53, 9.089], [-2.051, 3.158, 9.089], [-1.478, 13.545, 9.51], [-1.092, 6.174, 9.51], [2.858, 5.498, 9.834], [-3.977, 5.498, 9.834], [0.945, 5.501, 9.843], [0.559, 12.872, 9.843], [1.108, 1.869, 9.9], [0.722, 9.241, 9.9], [-5.772, 7.511, 10.266], [1.063, 7.511, 10.266], [-2.896, 8.11, 10.394], [3.94, 8.11, 10.394], [4.298, 6.388, 10.766], [-2.533, 6.382, 10.767], [-2.753, 10.122, 10.816], [-2.421, 2.791, 10.794], [-4.687, 10.072, 10.852], [2.118, 10.157, 10.8], [-0.752, 9.497, 11.105], [-0.365, 2.099, 11.143], [0.606, 5.082, 11.573], [0.175, 12.462, 11.583], [-2.385, 11.796, 11.671], [-1.971, 4.447, 11.622], [5.612, 6.942, 12.349], [-1.2, 6.932, 12.315], [3.03, 6.282, 12.47], [-3.809, 6.146, 12.457], [-2.82, 9.173, 12.857], [3.936, 9.266, 12.646], [-5.883, 8.55, 13.596], [1.225, 8.668, 13.281], [-0.705, 8.642, 13.231], [-0.522, 1.334, 13.195], [-0.946, 12.391, 13.265], [-0.561, 5.063, 13.232], [-0.743, 10.605, 13.586], [-0.322, 3.269, 13.52], [-4.518, 11.014, 14.287], [2.5, 10.813, 14.618], [-4.181, 9.178, 14.142], [2.862, 9.077, 14.162], [2.865, 5.673, 14.141], [-3.935, 5.651, 14.168], [0.848, 5.665, 14.256], [0.52, 12.927, 14.302], [-2.444, 12.757, 14.429], [-2.047, 5.308, 14.42], [-1.087, 8.187, 14.877], [4.95, 8.584, 14.746], [-3.886, 7.346, 14.971], [2.722, 7.322, 15.103], [-2.003, 12.81, 17.605], [0.367, 10.298, 17.652], [-4.217, 15.527, 17.796], [-3.362, 9.768, 17.13], [-1.053, 7.164, 17.126], [-5.688, 12.378, 17.469], [0.6, 14.84, 17.369], [3.1, 12.174, 17.58], [-1.512, 17.372, 17.168], [-1.7, 15.475, 19.93], [0.533, 12.87, 20.007], [2.834, 10.369, 20.238], [-4.052, 13.083, 20.19], [-1.819, 10.532, 20.104], [0.515, 7.964, 20.038], [-5.493, 10.004, 19.68], [-3.281, 7.472, 19.606], [-0.868, 4.881, 19.782], [-1.744, 12.802, 22.884], [0.663, 10.344, 22.884], [-4.151, 15.259, 22.884], [-3.894, 10.344, 22.884], [-1.487, 7.887, 22.884], [-6.301, 12.802, 22.884], [0.406, 15.259, 22.884], [2.813, 12.802, 22.884], [-2.002, 17.716, 22.884], [-1.873, 15.259, 25.361], [0.534, 12.802, 25.361], [2.941, 10.344, 25.361], [-4.023, 12.802, 25.361], [-1.616, 10.344, 25.361], [0.792, 7.887, 25.361], [-6.172, 10.344, 25.361], [-3.765, 7.887, 25.361], [-1.358, 5.43, 25.361]]}, "run_times": ["search of a film's placings with PET-MAD (120 atoms): 73 s on 16 vCPUs (AMD EPYC).", "r²SCAN+rVV10 relaxation of a slab, 5 runs (36 to 120 atoms): 65 to 1,704 s each on 16 vCPUs (AMD EPYC, Intel Xeon).", "r²SCAN+rVV10 levels of a slab (120 atoms): 112 s on 16 vCPUs (Intel Xeon)."]}